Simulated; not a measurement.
{"formula": "Cs2NaInF6", "space_group": "Fm-3m", "property": "electric field gradients and quadrupole couplings", "method": {"name": "r²SCAN", "program": "dft", "known_error": "In our tests on 74 crystals, 83 quadrupole couplings of various elements lay typically 10% from the measured ones, and within 25% four times in five, though small ones can be far off."}, "notes": ["The gradients are for atoms at rest. Vzz is the tensor's principal value of largest size.", "Spin–orbit coupling is left out, which can move the gradients at and beside In. In our tests it moved some heavy elements' by next to nothing, and Bi's in Bi₂Se₃ by over half.", "The remaining notes are on the crystal's structure and ground state.", "The gap of a halide in r²SCAN is typically 25 to 35% too narrow, by our tests."], "values": {"sites": {"Cs": {"Vzz_1e21_V_per_m2": 0.0}, "Na": {"Vzz_1e21_V_per_m2": 0.0}, "In": {"Vzz_1e21_V_per_m2": 0.0}, "F": {"Vzz_1e21_V_per_m2": 7.82, "asymmetry": 0.0, "Vzz_axis": "along ⟨100⟩ (towards a neighbouring In)"}}}, "structure": {"cell": {"a": 8.885}, "sites": [["Cs", "8c", 0.25, 0.25, 0.25], ["Na", "4a", 0, 0, 0], ["In", "4b", 0.5, 0.5, 0.5], ["F", "24e", 0.2644, 0, 0]], "relaxed_in": "r²SCAN", "starting_structure": "a measured one from the Crystallography Open Database"}, "ground_state": {"method": "r²SCAN", "program": "dft", "energy_above_hull_meV_per_atom": 0, "magnetic_order": "none"}, "notes_on_the_results": {"notes": ["Among the atoms of F, Vzz lies along 3 different directions.", "By Löwdin's projections, F's p orbital along the axis of Vzz holds 1.82 electrons, and the two across it 1.91 each on average. These counts move charge from anions to cations, so they compare only between sites with like neighbours, and to about 0.03 electron. In our tests an imbalance of under 0.2 electron followed the gradient poorly."]}, "run_times": {"this_property": ["r²SCAN single point with electric field gradients (10 atoms, 6×6×6 k-mesh): 4 s on 4 vCPUs (AMD EPYC).", "r²SCAN single point (10 atoms, 6×6×6 k-mesh): 6 s on 4 vCPUs (AMD EPYC).", "Together these used 40 vCPU-seconds."]}}